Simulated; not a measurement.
{"formula": "Mg2FeIrO6", "space_group": "R3", "property": "Mössbauer parameters", "of": {"nucleus": "193Ir"}, "method": {"name": "r²SCAN", "program": "dft", "known_error": "These runs use the DFT code's usual PAW data, as the ground state did."}, "notes": ["The hyperfine field rests on the calculated magnetic order, leaves out its orbital and dipolar parts, which can be as large, and isn't given as a value. It has hardly been tested at this nucleus, and may be several times off.", "Spin–orbit coupling is left out, which can move the gradients at and beside Ir. In our tests it moved some heavy elements' by next to nothing, and Bi's in Bi₂Se₃ by over half.", "The gradients are those of the magnetic state, whose order, uneven filling of the orbitals or slight distortion can give a site a gradient or an asymmetry that the structure's symmetry forbids.", "The gradient at Ir depends on how its open d shell is filled, which spin–orbit coupling, left out here, can change. In our tests on four salts of Fe with nearly degenerate d orbitals, the splittings were mostly 1.6 to 3 times too large.", "The remaining notes are on the crystal's structure and ground state.", "The magnetic orders were compared without spin–orbit coupling, which is strong on Ir, and can change which is lowest.", "r²SCAN+U can choose the wrong magnetic order, or give one to a crystal that really has none."], "caution": "The crystal's structure or ground state is in some doubt; see the notes after the results.", "values": {"sites": {"Ir": {"isomer_shift_mm_per_s": -0.22, "quadrupole_splitting_mm_per_s": 3.06, "Vzz_1e21_V_per_m2": 19.8, "asymmetry": 0.03, "Vzz_axis": "towards a neighbouring O", "contact_hyperfine_field_T": null}}}, "structure": {"cell": {"a": 5.106, "c": 13.697}, "sites": [["Mg", "3a", 0, 0, 0], ["Mg", "3a", 0, 0, 0.4951], ["Fe", "3a", 0, 0, 0.2091], ["Ir", "3a", 0, 0, 0.6997], ["O", "9b", 0.0382, 0.3471, 0.7714], ["O", "9b", 0.0396, 0.6816, 0.2732]], "relaxed_in": "r²SCAN+U (U = 2.5 eV on Fe)", "starting_structure": "a calculated one from the Alexandria database"}, "ground_state": {"method": "r²SCAN+U", "program": "dft", "energy_above_hull_meV_per_atom": 64, "magnetic_order": "ferrimagnetic", "kind_of_order_is_decided_in_this_method": false}, "notes_on_the_results": {"notes": ["The parameters are for atoms at rest. Velocities are for the γ ray of 73 keV. They are calculated without the U, on the structure and in the magnetic order that r²SCAN+U gave. The splitting has the sign of eQVzz, for the ground level's tabulated quadrupole moment Q of +751 mb (Stone, IAEA, INDC(NDS)-0833, 2021).", "At Ir the calculation gives a contact hyperfine field of +74.2 T, counted as positive along the crystal's net spin moment.", "By Löwdin's projections in the DFT code, Ir's d orbitals hold 6.80 electrons, and dxy + dx²−y² − (dxz + dyz)/2 − dz² is +0.38, with z along the axis of Vzz. These counts move charge from anions to cations, so they compare only between sites with like neighbours, and to about 0.03 electron. A positive imbalance makes Vzz more positive, but uneven p orbitals, which aren't counted, often outweigh it.", "The isomer shift is against Ir metal, from the density at the nucleus by a straight line that is fitted to the measured shifts of 7 sites. So few sites make the known error itself unsure, and five of them are complex ions, which we calculated in salts of our own choice.", "The remaining notes are on the crystal's structure and ground state.", "The magnetic order is undecided, since the states that were compared may fill their orbitals differently.", "A distortion to a lower symmetry strains the crystal by up to 0.6% and shifts atoms by up to 0.04 Å, which is averaged out in the structure that is given.", "The electrons with a U may settle in several states, and this is the lowest that a search found in this cell.", "The crystal comes out as a metal with its U, which suits insulators: a U favours moments, and an order of charges or orbitals that would open a gap can be missed.", "We don't give the band gap with spin–orbit coupling, which is in doubt."]}, "run_times": {"this_property": ["r²SCAN single point with electric field gradients (10 atoms, 3,840 k-points, spin-polarised): 9.6 min on 16 vCPUs (Intel Xeon).", "r²SCAN single point with electric field gradients on a coarser k-mesh as a check (10 atoms, 2,028 k-points, spin-polarised): 3.4 min on 16 vCPUs (Intel Xeon).", "r²SCAN single point (10 atoms, 108 k-points, spin-polarised): 49 s on 4 vCPUs (AMD EPYC).", "r²SCAN single point, 2 runs (10 atoms, 900 k-points, spin-polarised): 2.1 to 2.3 min each on 16 vCPUs (AMD EPYC).", "Together these used 4.7 vCPU-hours."]}}